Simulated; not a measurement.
{"formula": "CuS", "space_group": "Cmcm", "property": "electron–phonon coupling and superconductivity", "method": {"name": "Harmonic phonons and their coupling to the electrons by linear response in r²SCAN, without spin–orbit coupling, and then the isotropic Eliashberg equations, with an assumed μ* of 0.13, the conventional value (arXiv:cond-mat/9604124), which we take at the phonons' root mean square energy", "program": "dft", "known_error": "In our tests on 39 superconductors it gave 0.3 to 5.5 times the measured transition temperature, and typically 1.3 times, on 20 its λ was typically 1.5 times the value inferred from experiment, and a few metals that hardly superconduct, or don't, got transitions of up to 12 K."}, "notes": ["The mesh of phonons stands for a supercell 13 Å wide. The electrons' smearing of 0.4 eV, with which the phonons were calculated, can hide a weak charge-density wave. For the sums over the Fermi surface, the phonons and their coupling were interpolated onto a much denser mesh.", "A transition temperature of zero means that none was found down to 0.1 K.", "The remaining notes are on the crystal's structure and ground state.", "A real form can lie above another if it is made at high pressure or temperature. DFT can also misrank two forms, as r²SCAN puts rutile above anatase, and hcp Co above bcc."], "caution": "The crystal's structure or ground state is in some doubt; see the notes after the results.", "values": {"electron_phonon_coupling_lambda": 0.35, "lambda_by_the_element_that_moves": {"Cu": 0.22, "S": 0.12}, "three_lowest_branches_share_of_lambda_percent": 43, "most_strongly_coupled_share_of_the_zone_that_gives_half_of_lambda_percent": 23, "superconducting_temperature_K": 0.0, "superconducting_temperature_at_other_mu_star_K": {"0.10": 0.13, "0.16": 0}, "superconducting_temperature_anisotropic_K": 0.0, "sommerfeld_coefficient_with_phonon_enhancement_mJ_per_K2_per_mol_of_formula_units": 1.8, "states_of_both_spins_at_fermi_level_per_eV_per_atom": 0.28, "plasma_energy_eV": 3.4, "root_mean_square_fermi_speed_1e6_m_per_s": 0.52, "coupling_weighted_logarithmic_mean_phonon_energy_meV": 8.7, "coupling_weighted_root_mean_square_phonon_energy_meV": 18, "lambda_times_mean_square_phonon_energy_meV2": 120, "phonon_energy_below_which_half_of_lambda_lies_meV": 6.6, "highest_phonon_energy_meV": 56}, "measured": ["The measured superconducting critical temperature is 1.6 K (quoted by Kim et al., arXiv:2306.00261, 2023).", "Measured on CuS (P63/mmc): plasma energy 4.5 eV (nanostructure, Drude fit).", "Measured on CuS (P63/mmc): plasma energy 4.02 eV (nanostructure, Drude fit)."], "structure": {"cell": {"a": 3.76, "b": 6.549, "c": 16.327}, "sites": [["Cu", "4c", 0, 0.1372, 0.25], ["Cu", "8f", 0, 0.1627, 0.6072], ["S", "4c", 0, 0.8055, 0.25], ["S", "8f", 0, 0.4967, 0.5644]], "relaxed_in": "r²SCAN", "starting_structure": "a measured one from the Crystallography Open Database"}, "ground_state": {"method": "r²SCAN", "program": "dft", "energy_above_hull_meV_per_atom": 8, "magnetic_order": "none"}, "notes_on_the_results": {"notes": ["With an eighth of the points on the mesh for the Fermi surface, λ comes out within 1%. The full mesh's density of states is within 3% of the converged one. There were 2 runs, in which the phonons' mesh, the k-points and the Fermi surface's mesh stood for supercells of the following widths. At 11, 34 and 90 Å, the softest phonons depended much on their interpolation, and λ was 0.37. The run at 13, 39 and 104 Å gave this result. At q = (0, 0, 0.5), q = (0, 1, 0.5) and q = (0.5, 0.5, 0.5) in the reciprocal axes of the cell that is given, where a distortion would double the primitive cell, the phonons are merely interpolated, so an instability there could be missed.", "The remaining notes are on the crystal's structure and ground state.", "The crystal lies 8 meV per atom above another structure of this formula, one from our own calculations in space group R-3m."]}, "run_times": {"this_property": ["r²SCAN single point (12 atoms, 48 k-points): 7 s on 4 vCPUs (AMD EPYC).", "r²SCAN single point (12 atoms, 507 k-points): 10 s on 16 vCPUs (AMD EPYC).", "r²SCAN relaxation (12 atoms, 200 k-points, 4 steps): 10 s on 16 vCPUs (AMD EPYC).", "r²SCAN DFPT electron–phonon coupling with its ground state, Boltzmann resistivity and Eliashberg equations, 2 runs (12 atoms): 27 min (243 k-points, 9-point q-mesh, 4,608-point fine k- and q-mesh) and 47 min (324 k-points, 12-point q-mesh, 6,144-point fine k- and q-mesh) on 60 vCPUs (AMD EPYC).", "Together these used 73 vCPU-hours."]}}